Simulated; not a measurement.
{"formula": "TlCeCr2O8", "space_group": "C2/m", "property": "Bader charges", "method": {"name": "r²SCAN+U (U = 1 eV on Ce and 1 eV on Cr), with Bader's analysis of the density", "program": "our DFT code", "known_error": "In our tests on over 100 crystals, our DFT code's and VASP's mean charges of an element differed by 0.01 e in the median, and by about 0.3 e at most, in perchlorates, where our DFT code's match a calculation with all the electrons."}, "notes": ["Sites are numbered by element in the order of the structure's list, and are given only where an element's atoms differ by 0.05 e or more.", "A Bader charge is not an oxidation state: in a salt it's usually smaller, and in an alloy it also counts how the atoms share the space.", "Our own script averages the atoms' charges, and gives any maximum of the density on a bond between two like atoms of a non-metal or metalloid to those atoms.", "The values leave out spin–orbit coupling.", "The remaining notes are on the crystal's structure and ground state.", "In our tests on UO₂, CeO₂ and CeF₃, the gap in r²SCAN+U was about 1 to 3 eV too narrow (against the measured gaps in Chen and Kaltsoyannis, J. Phys. Chem. C 126, 11426, 2022; Lukens et al., Chemical Science, 2023; and Itoh et al., Journal of Luminescence, 2009).", "r²SCAN+U can choose the wrong magnetic order, or give one to a crystal that really has none."], "caution": "The crystal's structure or ground state is in some doubt; see the notes after the results.", "structure": {"cell": {"a": 8.95, "b": 5.873, "c": 8.352, "beta": 93.43}, "sites": [["Tl", "2a", 0, 0, 0], ["Ce", "2c", 0, 0, 0.5], ["Cr", "4i", 0.3853, 0, 0.7267], ["O", "4i", 0.2609, 0, 0.5732], ["O", "4i", 0.3076, 0, 0.894], ["O", "8j", 0.0104, 0.2673, 0.2856]], "relaxed_in": "r²SCAN+U (U = 1 eV on Ce and 1 eV on Cr)", "starting_structure": "a calculated one from the Alexandria database"}, "values": {"mean_charges_e": {"Tl": 0.91, "Ce": 2.27, "Cr": 2.2, "O": -0.95}, "charges_of_unlike_sites_e": {"O1": -0.98, "O2": -0.81, "O3": -1.0}, "mean_basin_volumes_Å3": {"Tl": 30.3, "Ce": 18.7, "Cr": 7.4, "O": 18.2}}, "ground_state": {"method": "r²SCAN+U", "program": "our DFT code", "energy_above_hull_meV_per_atom": 67, "magnetic_order": "ferromagnetic", "kind_of_order_is_decided_in_this_method": false}, "notes_on_the_results": {"notes": ["The basins leave out 4% of the cell, where the density is under 0.001 electrons per bohr³.", "The remaining notes are on the crystal's structure and ground state.", "The crystal's relaxation moved far from the starting structure.", "The magnetic order is undecided, since the lowest states are too close to rank with confidence.", "The magnetic order is in doubt, since the runs that ranked the orders may have filled the orbitals differently."]}, "run_times": {"this_property": ["Our DFT code, r²SCAN+U single point with Bader charges (12 atoms, 256 k-points, spin-polarised): 70 s on 16 vCPUs (Intel Xeon)."]}}